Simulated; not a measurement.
{"material": "amorphous Sn₀.₉Zr₀.₁O₂ on monolayer MoSe₂", "family": "amorphous insulators on monolayer channels", "design": {"channel": "MoSe2", "host": "Sn", "guest": "Zr", "share": 0.1, "nitrogen": 0}, "what": "one periodic stack of amorphous Sn₀.₉Zr₀.₁O₂ and monolayer MoSe₂, with two interfaces", "formula": "Mo12Sn39Zr4H8O90Se24", "method": "A stack is periodic, with one perfect trigonal prismatic sheet of 12 formula units between the two faces of a film of the insulator. The film was melted and quenched alone by the learned potential PET-MAD, with every mass set to 25 u, and four hydrogens on each face, which extra anions balance (two H₂O in an oxide). Restraints kept it within 21 Å, the anions apart, and each hydrogen on an anion near its face. That potential, with D3's dispersion, laid the sheet on the film and set the stack's height. Then r²SCAN+rVV10 relaxed its atoms for up to about eight steps at Γ, and r²SCAN at one other k-point lined up the sheet and the film's middle by the potentials at their atoms. The insulator's edges are medians over 6 cells of the glass alone, which PET-MAD quenched and r²SCAN relaxed. They are from PBE0 with 1/ε∞ of exact exchange, in one snapshot of PET-MAD's zero-point and 300 K vibrations. The sheet is cut from the 2H crystal, as r²SCAN+rVV10 relaxes that. Its edges are the free sheet's in HSE06, each moved as spin–orbit coupling moves r²SCAN's. The code is our DFT code, but for the crystal, the spin–orbit shifts and the glass's ε∞, which are VASP's.", "check_against_measurements": {"summary": "This method failed its check, against 20 barriers for holes by photoemission on MoS₂ and WS₂ of one or more layers. A change of insulator was 1.31 eV off (root mean square), where 0.5 was allowed and predicting no change gives 1.28. The values were 1.0 eV off, and the worst, one each of TiO₂ and ZnO, 2.5 eV. Three changes of channel on silica were 0.95 eV off, against 0.57. Six conduction edges by internal photoemission were from 0.4 eV too low to 1.4 eV too high. These figures are from before hydrogen was tethered to the anions in the melt. The channel's gap, which the barrier for electrons subtracts, is unchecked, as are the density, the permittivity and the bonds.", "properties": {}}, "caveats": ["The barriers rest on the dipoles of the film's faces, which the potential and the assumed amount of hydrogen set, and the standard errors leave that out. The potential feels no long-range field, and nothing keeps a film unpolarised. So a stack's barriers are for the film's middle, between faces whose own can differ by 2 eV. An insulator that is grown on a sheet may meet it quite differently, and its screening of the sheet's gap isn't included.", "A stack has a gap if r²SCAN gives it over 0.3 eV at its one k-point. The others are averaged in, and the mean is unsound if they are the majority.", "By our own rule, a cell is partly crystallised if its cations' strongest Bragg peak is over half a perfect crystal's. Glassy ones have 0.15 to 0.4 of it, and some lie between.", "The hybrid's gaps of these glasses can miss those of real films by about 2 eV either way. Silica's is 9.9 eV against a measured 8.9 (Afanas'ev and Stesmans, 2000).", "The quick quench leaves defects in some films, such as molecules of water, or silicon with under four anions."], "this_stack": {"electron_barrier_ev": -1.818, "hole_barrier_ev": 3.503, "r2scan_gap_at_one_k_point_ev": 0.165}, "mean_of_all_stacks": {"electron_barrier_ev": -1.547, "hole_barrier_ev": 3.233, "percent_with_a_gap": 62.5}, "partly_crystallised": false, "strongest_bragg_peak_of_the_cations": 0.335, "closest_pair_across_without_hydrogen": {"atoms": "Se–O", "angstrom": 2.73}, "hydrogens_on_no_anion": 0, "quench_ps": 14.4, "structure_from_learned_potential": {"lattice_angstrom": [[11.46, 0.0, 0.0], [-5.73, 9.924, 0.0], [0.0, 0.0, 26.266]], "sites_fractional": [["Mo", 0.1689, 0.6969, 0.0536], ["Se", 0.8339, 0.3617, 0.9904], ["Se", 0.8355, 0.3639, 0.1168], ["Mo", 0.3356, 0.0302, 0.0538], ["Se", 0.0023, 0.6967, 0.99], ["Se", 0.0018, 0.6967, 0.1163], ["Mo", 0.1677, 0.1962, 0.054], ["Se", 0.8341, 0.8628, 0.9899], ["Se", 0.8315, 0.8607, 0.1149], ["Mo", 0.3342, 0.5301, 0.0546], ["Se", 0.0017, 0.1959, 0.9903], ["Se", 0.0002, 0.1955, 0.1167], ["Mo", 0.5014, 0.8633, 0.0541], ["Se", 0.1687, 0.5297, 0.9908], ["Se", 0.166, 0.5291, 0.1169], ["Mo", 0.5011, 0.3635, 0.0547], ["Se", 0.1676, 0.0293, 0.9912], ["Se", 0.1679, 0.029, 0.1164], ["Mo", 0.6664, 0.6958, 0.0529], ["Se", 0.3346, 0.3643, 0.9921], ["Se", 0.3337, 0.3625, 0.1179], ["Mo", 0.8337, 0.0293, 0.0534], ["Se", 0.4993, 0.6963, 0.9907], ["Se", 0.5019, 0.6967, 0.1172], ["Mo", 0.6689, 0.1963, 0.0545], ["Se", 0.336, 0.8643, 0.9909], ["Se", 0.3349, 0.8638, 0.1166], ["Mo", 0.8352, 0.5295, 0.0532], ["Se", 0.5038, 0.1986, 0.9924], ["Se", 0.5014, 0.1962, 0.1177], ["Mo", 0.0004, 0.8622, 0.0534], ["Se", 0.6667, 0.5288, 0.9908], ["Se", 0.6699, 0.5314, 0.1164], ["Mo", 0.0008, 0.3623, 0.0536], ["Se", 0.667, 0.0297, 0.9905], ["Se", 0.6686, 0.0294, 0.1173], ["O", 0.7785, 0.0506, 0.4303], ["Sn", 0.6521, 0.0725, 0.6477], ["O", 0.9011, 0.8697, 0.5949], ["O", 0.6164, 0.4539, 0.3315], ["Zr", 0.3449, 0.8712, 0.691], ["Sn", 0.5938, 0.4279, 0.5225], ["Sn", 0.3368, 0.7785, 0.3733], ["O", 0.9039, 0.8074, 0.4089], ["O", 0.3867, 0.1692, 0.2846], ["Sn", 0.0659, 0.9733, 0.4444], ["O", 0.974, 0.6629, 0.2446], ["Sn", 0.4267, 0.2309, 0.6405], ["Sn", 0.5887, 0.9002, 0.4798], ["O", 0.3127, 0.9042, 0.7659], ["O", 0.5422, 0.8753, 0.8194], ["O", 0.7469, 0.9542, 0.3284], ["O", 0.0345, 0.3066, 0.7293], ["Sn", 0.0146, 0.7761, 0.575], ["O", 0.7761, 0.7532, 0.8476], ["Sn", 0.8414, 0.8963, 0.6673], ["Sn", 0.0006, 0.2371, 0.6432], ["O", 0.5802, 0.1175, 0.786], ["O", 0.1282, 0.8223, 0.6954], ["O", 0.2948, 0.6868, 0.6824], ["O", 0.8356, 0.7525, 0.2943], ["O", 0.4428, 0.2065, 0.3902], ["Sn", 0.8714, 0.6583, 0.4603], ["O", 0.9516, 0.5175, 0.3324], ["O", 0.334, 0.2032, 0.9103], ["O", 0.7702, 0.1559, 0.7117], ["O", 0.4352, 0.0869, 0.5254], ["O", 0.7906, 0.3823, 0.255], ["O", 0.5463, 0.9409, 0.7061], ["O", 0.4603, 0.3124, 0.8102], ["O", 0.1859, 0.9377, 0.5938], ["O", 0.7478, 0.971, 0.6223], ["Sn", 0.9761, 0.1942, 0.4345], ["O", 0.8518, 0.1066, 0.8004], ["Sn", 0.4514, 0.3601, 0.2838], ["O", 0.3899, 0.3659, 0.517], ["O", 0.3378, 0.4189, 0.3801], ["Zr", 0.3897, 0.0736, 0.4491], ["O", 0.4561, 0.5286, 0.8797], ["O", 0.2143, 0.0126, 0.8257], ["O", 0.3552, 0.6033, 0.4833], ["O", 0.0317, 0.3352, 0.3719], ["Sn", 0.8851, 0.9066, 0.3459], ["Sn", 0.9542, 0.6427, 0.7021], ["O", 0.9875, 0.0847, 0.6848], ["O", 0.7992, 0.4947, 0.4137], ["O", 0.7137, 0.0669, 0.5315], ["Sn", 0.2734, 0.004, 0.3238], ["O", 0.3208, 0.4913, 0.7565], ["O", 0.5753, 0.067, 0.4461], ["Sn", 0.0113, 0.8545, 0.2499], ["Sn", 0.2198, 0.4432, 0.331], ["O", 0.2299, 0.0959, 0.4855], ["O", 0.9037, 0.3208, 0.458], ["Sn", 0.8146, 0.7607, 0.7724], ["Sn", 0.6746, 0.9982, 0.7672], ["O", 0.0832, 0.4385, 0.2756], ["O", 0.4208, 0.8285, 0.5227], ["Sn", 0.6336, 0.5645, 0.8543], ["Sn", 0.6489, 0.0285, 0.372], ["O", 0.2333, 0.7182, 0.2198], ["O", 0.4966, 0.117, 0.8786], ["Sn", 0.0246, 0.1431, 0.7703], ["O", 0.2693, 0.2132, 0.6044], ["Sn", 0.8716, 0.3423, 0.7424], ["O", 0.1627, 0.4119, 0.6395], ["O", 0.0127, 0.1617, 0.5749], ["O", 0.766, 0.6041, 0.5229], ["Sn", 0.1977, 0.502, 0.7067], ["O", 0.761, 0.3687, 0.5427], ["Sn", 0.9817, 0.4801, 0.4052], ["Sn", 0.1202, 0.6335, 0.2821], ["O", 0.3069, 0.8532, 0.4416], ["O", 0.1127, 0.2254, 0.8386], ["O", 0.8, 0.4367, 0.6933], ["O", 0.527, 0.8316, 0.4054], ["Sn", 0.4401, 0.4169, 0.7512], ["O", 0.215, 0.9327, 0.2434], ["O", 0.9265, 0.609, 0.6204], ["O", 0.5623, 0.5004, 0.4475], ["Sn", 0.3351, 0.9184, 0.5634], ["O", 0.888, 0.1575, 0.2634], ["O", 0.0719, 0.9719, 0.3117], ["Zr", 0.2355, 0.6826, 0.4838], ["Sn", 0.4302, 0.9592, 0.8296], ["O", 0.5951, 0.2101, 0.6375], ["O", 0.9993, 0.949, 0.7627], ["O", 0.3019, 0.6441, 0.3154], ["O", 0.6159, 0.5715, 0.7777], ["O", 0.6977, 0.8296, 0.51], ["O", 0.2176, 0.9917, 0.3984], ["Sn", 0.1944, 0.2083, 0.5366], ["Sn", 0.8404, 0.9821, 0.5497], ["O", 0.2653, 0.8412, 0.8724], ["O", 0.0041, 0.8251, 0.5001], ["O", 0.4518, 0.9446, 0.6222], ["O", 0.979, 0.0571, 0.4905], ["O", 0.7381, 0.8699, 0.7353], ["O", 0.3399, 0.0688, 0.6884], ["O", 0.8301, 0.7291, 0.6921], ["O", 0.7442, 0.2242, 0.3518], ["Zr", 0.7691, 0.5334, 0.274], ["Sn", 0.2703, 0.2067, 0.8416], ["Sn", 0.6237, 0.2728, 0.8339], ["Sn", 0.7194, 0.221, 0.4939], ["O", 0.9168, 0.6639, 0.7741], ["Sn", 0.6, 0.3824, 0.4012], ["Sn", 0.8847, 0.3104, 0.2967], ["O", 0.8401, 0.2544, 0.6221], ["O", 0.041, 0.5289, 0.7273], ["O", 0.1937, 0.5902, 0.4069], ["O", 0.9729, 0.9707, 0.2061], ["Sn", 0.7635, 0.3953, 0.618], ["O", 0.4485, 0.9712, 0.3455], ["O", 0.0176, 0.0739, 0.3904], ["O", 0.024, 0.6153, 0.4614], ["O", 0.4884, 0.3837, 0.6864], ["Sn", 0.3592, 0.4515, 0.4541], ["O", 0.3013, 0.3905, 0.2752], ["O", 0.8111, 0.3674, 0.8081], ["O", 0.1659, 0.7275, 0.5487], ["O", 0.2289, 0.1875, 0.7572], ["O", 0.5998, 0.4729, 0.2354], ["O", 0.1592, 0.3068, 0.4742], ["O", 0.6666, 0.4257, 0.8816], ["O", 0.1874, 0.7932, 0.3317], ["O", 0.586, 0.4019, 0.5972], ["O", 0.5909, 0.29, 0.4706], ["Sn", 0.1915, 0.988, 0.7443], ["H", 0.314, 0.7117, 0.2225], ["H", 0.8238, 0.0757, 0.282], ["H", 0.2416, 0.8681, 0.2304], ["H", 0.9645, 0.0364, 0.227], ["H", 0.395, 0.1662, 0.9042], ["H", 0.4371, 0.5952, 0.8656], ["H", 0.2061, 0.941, 0.8494], ["H", 0.2101, 0.7568, 0.855]]}, "structure_after_r2scan": {"lattice_angstrom": [[11.46, 0.0, 0.0], [-5.73, 9.924, 0.0], [0.0, 0.0, 26.266]], "sites_fractional": [["Mo", 0.1554, 0.764, 0.0532], ["Se", 0.8202, 0.4293, 0.9902], ["Se", 0.8229, 0.4325, 0.1173], ["Mo", 0.3208, 0.0977, 0.0545], ["Se", 0.9883, 0.7648, 0.9902], ["Se", 0.9881, 0.7635, 0.1164], ["Mo", 0.1544, 0.2634, 0.0537], ["Se", 0.8217, 0.9318, 0.9892], ["Se", 0.8179, 0.9308, 0.1155], ["Mo", 0.3206, 0.5964, 0.0528], ["Se", 0.9885, 0.2641, 0.9898], ["Se", 0.9871, 0.2638, 0.1166], ["Mo", 0.4873, 0.9307, 0.0532], ["Se", 0.1541, 0.5972, 0.9894], ["Se", 0.1538, 0.5959, 0.1157], ["Mo", 0.4874, 0.4307, 0.0537], ["Se", 0.153, 0.0956, 0.9912], ["Se", 0.1528, 0.0967, 0.1174], ["Mo", 0.6541, 0.7644, 0.0521], ["Se", 0.3203, 0.4284, 0.99], ["Se", 0.3208, 0.4308, 0.1169], ["Mo", 0.8206, 0.0978, 0.0528], ["Se", 0.4865, 0.7642, 0.9892], ["Se", 0.4874, 0.7632, 0.1159], ["Mo", 0.6561, 0.2644, 0.055], ["Se", 0.3214, 0.9329, 0.9904], ["Se", 0.3213, 0.9298, 0.1169], ["Mo", 0.8213, 0.5972, 0.0531], ["Se", 0.4908, 0.2641, 0.9929], ["Se", 0.4878, 0.2649, 0.118], ["Mo", 0.9857, 0.9301, 0.0539], ["Se", 0.6542, 0.5964, 0.9893], ["Se", 0.6552, 0.5993, 0.116], ["Mo", 0.9872, 0.4303, 0.053], ["Se", 0.654, 0.0987, 0.9902], ["Se", 0.6546, 0.0959, 0.1172], ["O", 0.7748, 0.9991, 0.4277], ["Sn", 0.6615, 0.0639, 0.6503], ["O", 0.9243, 0.8692, 0.5983], ["O", 0.6165, 0.4291, 0.3307], ["Zr", 0.3519, 0.8661, 0.6914], ["Sn", 0.5819, 0.423, 0.5206], ["Sn", 0.3314, 0.7486, 0.3761], ["O", 0.9154, 0.7818, 0.4118], ["O", 0.3885, 0.1367, 0.2853], ["Sn", 0.075, 0.9508, 0.4456], ["O", 0.9769, 0.6275, 0.2449], ["Sn", 0.4311, 0.2202, 0.6401], ["Sn", 0.6046, 0.8844, 0.4788], ["O", 0.3128, 0.8959, 0.7659], ["O", 0.5387, 0.8641, 0.8205], ["O", 0.7441, 0.9122, 0.3276], ["O", 0.0377, 0.3007, 0.7294], ["Sn", 0.0445, 0.7809, 0.58], ["O", 0.7806, 0.7488, 0.8482], ["Sn", 0.8496, 0.8881, 0.6698], ["Sn", 0.0103, 0.2306, 0.6415], ["O", 0.5815, 0.107, 0.7874], ["O", 0.1301, 0.8188, 0.6909], ["O", 0.296, 0.68, 0.6832], ["O", 0.8396, 0.7129, 0.2985], ["O", 0.4592, 0.1912, 0.39], ["Sn", 0.8829, 0.6354, 0.4651], ["O", 0.9564, 0.4848, 0.3348], ["O", 0.3392, 0.2191, 0.9071], ["O", 0.7713, 0.1473, 0.7149], ["O", 0.4737, 0.0818, 0.5234], ["O", 0.7934, 0.3453, 0.258], ["O", 0.5504, 0.9316, 0.708], ["O", 0.4623, 0.298, 0.8043], ["O", 0.2198, 0.9484, 0.5894], ["O", 0.7544, 0.958, 0.624], ["Sn", 0.9669, 0.1597, 0.4343], ["O", 0.8547, 0.0904, 0.8018], ["Sn", 0.4572, 0.3273, 0.281], ["O", 0.3808, 0.3491, 0.5164], ["O", 0.3325, 0.3881, 0.3796], ["Zr", 0.4013, 0.0571, 0.4457], ["O", 0.4452, 0.5124, 0.8695], ["O", 0.215, 0.0099, 0.825], ["O", 0.3457, 0.5726, 0.4898], ["O", 0.0336, 0.3055, 0.3718], ["Sn", 0.8868, 0.8722, 0.3476], ["Sn", 0.9583, 0.6363, 0.7006], ["O", 0.9926, 0.0793, 0.6849], ["O", 0.8056, 0.4803, 0.4139], ["O", 0.7261, 0.051, 0.5293], ["Sn", 0.268, 0.9697, 0.322], ["O", 0.3301, 0.4854, 0.7532], ["O", 0.5862, 0.0518, 0.443], ["Sn", 0.0068, 0.8168, 0.2497], ["Sn", 0.2184, 0.4062, 0.3278], ["O", 0.2423, 0.0756, 0.4867], ["O", 0.8856, 0.2802, 0.4542], ["Sn", 0.8186, 0.7507, 0.7732], ["Sn", 0.6759, 0.9877, 0.77], ["O", 0.0853, 0.4067, 0.2739], ["O", 0.435, 0.8139, 0.5207], ["Sn", 0.6349, 0.5631, 0.8575], ["Sn", 0.646, 0.9904, 0.3701], ["O", 0.2461, 0.699, 0.2253], ["O", 0.4952, 0.1137, 0.8786], ["Sn", 0.0258, 0.1343, 0.7685], ["O", 0.273, 0.2073, 0.6051], ["Sn", 0.8747, 0.337, 0.7413], ["O", 0.1683, 0.4078, 0.6388], ["O", 0.018, 0.1511, 0.5738], ["O", 0.7589, 0.5875, 0.5216], ["Sn", 0.2003, 0.4944, 0.7066], ["O", 0.7909, 0.3602, 0.543], ["Sn", 0.9823, 0.4504, 0.4083], ["Sn", 0.1217, 0.6017, 0.2835], ["O", 0.3047, 0.832, 0.4432], ["O", 0.1165, 0.2256, 0.8344], ["O", 0.8035, 0.4292, 0.6907], ["O", 0.5214, 0.8006, 0.4073], ["Sn", 0.455, 0.4178, 0.7491], ["O", 0.2115, 0.9006, 0.2439], ["O", 0.9391, 0.6063, 0.6197], ["O", 0.5502, 0.4849, 0.4457], ["Sn", 0.3624, 0.9133, 0.5616], ["O", 0.9005, 0.1251, 0.2651], ["O", 0.0697, 0.9414, 0.3105], ["Zr", 0.2393, 0.6643, 0.4882], ["Sn", 0.4305, 0.9529, 0.8312], ["O", 0.6009, 0.1993, 0.6371], ["O", 0.9999, 0.9377, 0.76], ["O", 0.2954, 0.6087, 0.3198], ["O", 0.6266, 0.5655, 0.7788], ["O", 0.7029, 0.8089, 0.515], ["O", 0.2271, 0.9782, 0.3971], ["Sn", 0.1948, 0.1854, 0.5363], ["Sn", 0.847, 0.9649, 0.5522], ["O", 0.2664, 0.8366, 0.8733], ["O", 0.0184, 0.8041, 0.5033], ["O", 0.4667, 0.9329, 0.6229], ["O", 0.9836, 0.0296, 0.492], ["O", 0.7416, 0.8607, 0.7363], ["O", 0.347, 0.0618, 0.6888], ["O", 0.8276, 0.7148, 0.6919], ["O", 0.7469, 0.1825, 0.3503], ["Zr", 0.7737, 0.4988, 0.2743], ["Sn", 0.2738, 0.2068, 0.8383], ["Sn", 0.6217, 0.2665, 0.8333], ["Sn", 0.7053, 0.1998, 0.4988], ["O", 0.9281, 0.6612, 0.7732], ["Sn", 0.6046, 0.3745, 0.4024], ["Sn", 0.8905, 0.2749, 0.2981], ["O", 0.8451, 0.2414, 0.6245], ["O", 0.0437, 0.5226, 0.7264], ["O", 0.1937, 0.5668, 0.4126], ["O", 0.9432, 0.9109, 0.2064], ["Sn", 0.7686, 0.3844, 0.6157], ["O", 0.4454, 0.9391, 0.3463], ["O", 0.0184, 0.0448, 0.3913], ["O", 0.0231, 0.5782, 0.4687], ["O", 0.4956, 0.3779, 0.6839], ["Sn", 0.3436, 0.4277, 0.4523], ["O", 0.3088, 0.3609, 0.2739], ["O", 0.8078, 0.3609, 0.8055], ["O", 0.1861, 0.7229, 0.554], ["O", 0.227, 0.1755, 0.754], ["O", 0.6077, 0.4368, 0.2338], ["O", 0.1509, 0.2763, 0.4725], ["O", 0.6651, 0.4199, 0.8808], ["O", 0.1827, 0.7616, 0.3338], ["O", 0.5888, 0.3842, 0.5933], ["O", 0.5962, 0.2878, 0.4728], ["Sn", 0.1939, 0.98, 0.7438], ["H", 0.3291, 0.6973, 0.2291], ["H", 0.8312, 0.0412, 0.2808], ["H", 0.2427, 0.8383, 0.2312], ["H", 0.9561, 0.9922, 0.2235], ["H", 0.396, 0.1767, 0.9048], ["H", 0.4293, 0.584, 0.8584], ["H", 0.2061, 0.9409, 0.8499], ["H", 0.2097, 0.7517, 0.8564]]}, "definitions": "The barrier for holes is the channel's valence edge less the insulator's, and that for electrons is the insulator's conduction edge less the channel's. By our own rule, the glass's valence edge passes over one filled level for every 20 anions, which in oxides usually puts it 0.2 to 0.7 eV under the highest, and with nitrogen can put it further. Its conduction edge passes over up to as many empty levels that are spread over fewer than ten atoms.", "run_times": ["r²SCAN and HSE06 on the channel in our DFT code, 2 runs (3 to 12 atoms): 10 to 58 s each on 16 vCPUs (AMD EPYC).", "melt, quench and vibrations of the glass with PET-MAD, 6 runs (111 atoms): 1,731 to 2,697 s each on 4 vCPUs (AMD EPYC).", "r²SCAN relaxation of the glass in our DFT code, 6 runs (111 atoms): 116 to 517 s each on 16 vCPUs (AMD EPYC, Intel Xeon).", "levels of the glass in our DFT code, once with HSE06 and twice with dielectric-dependent PBE0, 6 runs (111 atoms): 345 to 764 s each on 16 vCPUs (AMD EPYC, Intel Xeon).", "melt and quench of the film with PET-MAD, 16 runs (141 atoms): 1,997 to 3,163 s each on 4 vCPUs (AMD EPYC).", "relaxation of the sheet on the film with PET-MAD and D3, 16 runs (177 atoms): 268 to 805 s each on 4 vCPUs (AMD EPYC, Intel Xeon).", "r²SCAN+rVV10 relaxation of the stack in our DFT code, 16 runs (177 atoms): 80 to 367 s each on 16 vCPUs (AMD EPYC, Intel Xeon)."]}